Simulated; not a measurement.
{"formula": "Mg2AgGa7", "space_group": "P-4m2", "property": "optical response and colour of a metal", "method": {"name": "r²SCAN", "program": "dft", "known_error": "In our tests on 21 metals, its reflectance near 633 nm missed the measured one by 4 percentage points in the median, but by 19 to 28 in copper, TiN and AuAl₂, and in an earlier test by 38 in VN."}, "notes": ["The spectrum is that of independent particles, without local fields or spin–orbit coupling. The free electrons' damping isn't calculated, but taken as 0.1 eV. The transitions between bands are smeared by 0.1 eV, and their lifetimes, which would smooth peaks and dips, are left out.", "A reflectance is a flat surface's at normal incidence, and the colour is that of its mirror reflection in daylight. They and ε are means over polarisations. The film is free-standing and has that mean ε, and the sunlight is AM1.5G. The sphere is far smaller than the wavelength, and a value for a range is a mean over photon energy.", "The lowest plasmon is taken as the first energy at which ε₁ rises through zero with an ε₂ under 2, or under 5 if that zero is sharp. The strongest peak of energy loss can lie far higher. Over 8 eV ε₁ often grazes zero, so the plasmon can be many eV wide, and another zero could have counted. Its energy hasn't been tested against measurement."], "structure": {"cell": {"a": 4.1, "c": 11.269}, "sites": [["Mg", "2g", 0, 0.5, 0.223], ["Ag", "1a", 0, 0, 0], ["Ga", "1b", 0.5, 0.5, 0], ["Ga", "1c", 0.5, 0.5, 0.5], ["Ga", "1d", 0, 0, 0.5], ["Ga", "2g", 0, 0.5, 0.6407], ["Ga", "2g", 0, 0.5, 0.8552]], "relaxed_in": "r²SCAN", "starting_structure": "a guess, made by putting other elements into another crystal's structure, and relaxing or resizing it with learned potentials"}, "values": {"unscreened_plasma_energy_of_free_electrons_eV": 5.97, "least_unscreened_plasma_energy_over_polarisations_eV": 3.83, "polarisation_of_plasmon_and_onset": "across c", "lowest_plasmon_eV": 13.54, "interband_onset_eV": null, "reflectance_percent": {"450 nm": 71, "550 nm": 69, "633 nm": 67, "650 nm": 67}, "permittivity_at_633_nm": {"ε1": -11, "ε2": 38}, "interband_ε2": {"0.5 eV": 50, "0.75 eV": 52, "1 eV": 50, "1.25 eV": 35, "1.5 eV": 36, "2 eV": 36, "3 eV": 18, "5 eV": 3.6}, "plasmonic_quality_−ε1/ε2_at_633_nm": 0.28, "colour_CIELAB": {"L*": 86, "a*": -1, "b*": -2, "C*": 2}, "sunlight_absorbed_by_an_opaque_piece_percent": 29, "daylight_through_a_10_nm_film_percent": 11, "width_of_hyperbolic_range_eV": 0.0, "absorption_of_a_small_sphere_in_water_um2_per_um3": {"400 to 700 nm": 8.6, "700 to 1350 nm": 3.5}, "mean_interband_ε2_from_800_to_2500_nm": 44}, "ground_state": {"method": "r²SCAN", "program": "dft", "energy_above_hull_meV_per_atom": 78, "magnetic_order": "none"}, "notes_on_the_results": {"notes": ["The free electrons' plasma energy is 5.97 eV (6.8 across c and 3.8 along c). The plasmon is given for light polarised across c, where the crystal conducts best. With the transitions between bands, the lowest plasmon lies at 13.54 eV, where that polarisation's ε₁ rises through zero and ε₂, with the free electrons' part, is 0.27.", "For light polarised across c, the ε₂ of the transitions between bands is already over 1 at 0.3 eV, the lowest energy that is looked at, so no onset is given. A clear window, in which it stays under 1 just above the plasmon, is looked for only where the plasmon lies under 5 eV.", "At 633 nm, by axis, ε is −6.2 + 28i across c and −20 + 57i along c. Depending on the polarisation, it reflects 63% across c and 74% along c, a contrast of 11 points.", "The absorption of a small sphere of it in water has no strong, clear peak between 0.5 and 5 eV, but rises to 71 μm² per μm³ by 5 eV. The sphere's plasmon needs ε₁ near −3.5 and a small ε₂.", "From 0.48 eV to 1.10 eV, ε₁ is negative for one polarisation and positive for another, and that is the widest of several such stretches. But to count as hyperbolic it has to be larger in size than ε₂ in both, and no such range is 0.05 eV wide. Within that stretch it comes nearest at 0.68 eV, where ε is −80 + 61i across c and 37 + 65i along c."]}, "run_times": {"this_property": ["r²SCAN single point with independent-particle optics (10 atoms, 324 k-points, 162-point k-mesh for the optics, 124 bands, k·p interpolation between the k-points): 74 s on 4 vCPUs (AMD EPYC)."]}}